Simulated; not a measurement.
{"formula": "Li2NbBr6", "space_group": "R-3", "property": "a calculation that gave no result", "of": {"calculation": "magnetocrystalline anisotropy", "settings": {"functional": "r2SCAN", "self-consistent": false}}, "method": {"name": "magnetocrystalline anisotropy, for the crystal as relaxed in r²SCAN+rVV10", "program": "dft"}, "notes": ["The remaining notes are on the crystal's structure and ground state.", "Without a U, the gap in r²SCAN+rVV10 of a compound with moments on an open d shell can be several times too narrow.", "r²SCAN+rVV10 can choose the wrong magnetic order, or give one to a crystal that really has none."], "caution": "The crystal's structure or ground state is in some doubt; see the notes after the results.", "structure": {"cell": {"a": 6.594, "c": 18.497}, "sites": [["Li", "6c", 0, 0, 0.3326], ["Nb", "3a", 0, 0, 0], ["Br", "18f", 0.0018, 0.3203, 0.0811]], "relaxed_in": "r²SCAN+rVV10", "starting_structure": "a calculated one, made by putting other elements into a structure from the Materials Project or the Crystallography Open Database and relaxing it with the learned potential PET-OMat"}, "ground_state": {"method": "r²SCAN+rVV10", "program": "dft", "energy_above_hull_meV_per_atom": 16, "magnetic_order": "ferromagnetic", "kind_of_order_is_decided_in_this_method": false}, "notes_on_the_results": {"notes": ["The anisotropy is not settled, since second variation couldn't be solved, and self-consistent runs alone aren't made for an order of so low a symmetry. The finest k-mesh has 64 points, with a smearing of 0.05 eV.", "The remaining notes are on the crystal's structure and ground state.", "The magnetic order is undecided, since the lowest states are too close to rank with confidence.", "A distortion to a lower symmetry strains the crystal by up to 0.5% and shifts atoms by up to 0.02 Å, which is averaged out in the structure that is given."]}, "run_times": {"this_calculation": ["r²SCAN single point with force-theorem magnetic anisotropy, stopped by an error (9 atoms, 4×4×4 k-mesh, spin-polarised): 47 s on 16 vCPUs (Intel Xeon).", "r²SCAN single point (9 atoms, 4×4×4 k-mesh, spin-polarised): 56 s on 4 vCPUs (Intel Xeon).", "pymatgen, Ewald sums of magnetic dipoles: 1 s on 4 vCPUs (AMD EPYC).", "Together these used 16 vCPU-minutes."]}}